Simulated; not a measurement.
{"formula": "CaHfPt2", "space_group": "P4/mmm", "property": "electric field gradients and quadrupole couplings", "method": {"name": "r²SCAN", "program": "dft", "known_error": "These runs use's own PAW data, which differ from the ground state's."}, "notes": ["The gradients are for atoms at rest. Vzz is the tensor's principal value of largest size. A coupling is the size of eQVzz/h, for the isotope's tabulated quadrupole moment Q (Stone, IAEA, INDC(NDS)-0833, 2021).", "Spin–orbit coupling is left out, which can move the gradients at and beside Hf and Pt. In our tests it moved some heavy elements' by next to nothing, and Bi's in Bi₂Se₃ by over half.", "We haven't compared a gradient at Pt with measurement, so the known error doesn't cover it."], "caution": "Some of these results are doubtful; see the notes after them.", "values": {"sites": {"Ca": {"Vzz_1e21_V_per_m2": -2.45, "asymmetry": 0.0, "isotope": "43Ca", "quadrupole_coupling_size_MHz": 2.42, "highest_NQR_line_MHz": 0.518}, "Hf": {"Vzz_1e21_V_per_m2": 9.29, "asymmetry": 0.0, "isotope": "177Hf", "quadrupole_coupling_size_MHz": 757, "highest_NQR_line_MHz": 162}, "Pt": {"Vzz_1e21_V_per_m2": -9.43, "asymmetry": 0.0, "Vzz_axis": "along c (towards a neighbouring Pt)"}}}, "structure": {"cell": {"a": 3.339, "c": 7.18}, "sites": [["Ca", "1a", 0, 0, 0], ["Hf", "1b", 0, 0, 0.5], ["Pt", "2h", 0.5, 0.5, 0.2939]], "relaxed_in": "r²SCAN", "starting_structure": "a calculated one from the Open Quantum Materials Database"}, "ground_state": {"method": "r²SCAN", "program": "dft", "energy_above_hull_meV_per_atom": 11, "magnetic_order": "none"}, "notes_on_the_results": {"notes": ["By Löwdin's projections in the DFT code, Pt's d orbitals hold 9.02 electrons, and dxy + dx²−y² − (dxz + dyz)/2 − dz² is −0.04, with z along the axis of Vzz. These counts move charge from anions to cations, so they compare only between sites with like neighbours, and to about 0.03 electron. A positive imbalance makes Vzz more positive, but uneven p orbitals, which aren't counted, often outweigh it.", "The gradient at Pt is what is left of large parts that cancel.", "At Ca and Hf, a coarser mesh of k-points may change the gradient by up to a quarter, or by 0.04 × 10²¹ V/m² where it is small."]}, "run_times": {"this_property": ["r²SCAN single point with electric field gradients (4 atoms, 12,500 k-points): 92 s on 4 vCPUs (Intel Xeon).", "r²SCAN single point with electric field gradients on a coarser k-mesh as a check (4 atoms, 4,624 k-points): 2.2 min on 4 vCPUs (Intel Xeon).", "r²SCAN single point (4 atoms, 2,700 k-points): 27 s on 4 vCPUs (AMD EPYC).", "Together these used 17 vCPU-minutes."]}}